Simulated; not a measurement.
{"formula": "C8H4F3N", "space_group": "P2_1/c", "property": "Bader charges", "method": {"name": "r²SCAN+rVV10, with Bader's analysis of the density", "program": "our DFT code", "known_error": "In our tests on over 100 crystals, our DFT code's and VASP's mean charges of an element differed by 0.01 e in the median, and by about 0.3 e at most, in perchlorates, where our DFT code's match a calculation with all the electrons."}, "notes": ["Sites are numbered by element in the order of the structure's list, and are given only where an element's atoms differ by 0.05 e or more.", "A Bader charge is not an oxidation state: in a salt it's usually smaller, and in an alloy it also counts how the atoms share the space.", "Our own script averages the atoms' charges, and gives any maximum of the density on a bond between two like atoms of a non-metal or metalloid to those atoms.", "The remaining notes are on the crystal's structure and ground state.", "In a crystal of molecules, the gap in r²SCAN+rVV10 was typically 35 to 45% narrower than by G₀W₀ in our tests."], "structure": {"cell": {"a": 7.926, "b": 5.893, "c": 15.403, "beta": 109.05}, "sites": [["C", "4e", 0.1589, 0.2392, 0.071], ["C", "4e", 0.1654, 0.1869, 0.4162], ["C", "4e", 0.2034, 0.1166, 0.5075], ["C", "4e", 0.2115, 0.0487, 0.3549], ["C", "4e", 0.2838, 0.5937, 0.037], ["C", "4e", 0.2931, 0.6593, 0.8847], ["C", "4e", 0.3274, 0.7315, 0.9747], ["C", "4e", 0.3415, 0.6936, 0.317], ["H", "4e", 0.0982, 0.1528, 0.894], ["H", "4e", 0.1837, 0.1012, 0.2842], ["H", "4e", 0.3106, 0.6482, 0.1074], ["H", "4e", 0.3877, 0.6049, 0.4966], ["N", "4e", 0.1241, 0.1209, 0.1226], ["F", "4e", 0.1957, 0.6113, 0.2517], ["F", "4e", 0.4359, 0.6915, 0.7728], ["F", "4e", 0.4404, 0.5131, 0.3572]], "relaxed_in": "r²SCAN+rVV10", "starting_structure": "a measured one from the Crystallography Open Database"}, "values": {"mean_charges_e": {"C": 0.36, "H": 0.11, "N": -1.27, "F": -0.68}, "charges_of_unlike_sites_e": {"C1": 0.93, "C2": 0.0, "C3": 0.07, "C4": 0.01, "C5": 0.01, "C6": -0.01, "C7": 0.01, "C8": 1.84}, "mean_basin_volumes_Å3": {"C": 9.6, "H": 5.9, "N": 22.8, "F": 15.2}}, "ground_state": {"method": "r²SCAN+rVV10", "program": "our DFT code", "energy_above_hull_meV_per_atom": 314, "magnetic_order": "none"}, "notes_on_the_results": {"notes": ["The remaining notes are on the crystal's structure and ground state.", "Its volume ends 7% smaller than in the measured structure from which it began. The calculation leaves out thermal and zero-point expansion."]}, "run_times": {"this_property": ["Our DFT code, r²SCAN+rVV10 single point with Bader charges (64 atoms, 60 k-points): 40 s on 16 vCPUs (AMD EPYC)."]}}